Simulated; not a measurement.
{"formula": "Ga", "space_group": "Cmcm", "property": "relaxed structure and formation energy", "method": {"name": "r²SCAN", "program": "dft", "known_error": "On elements in our tests, it missed measured volumes by 1.5% on average. Its competing phases and elements may have used any of our builds. Put on one zero, their energies agreed within 0.13 meV per atom in nine of ten, but about one magnetic run in fifty ended in another state."}, "notes": ["A learned potential took the relaxation's first steps, and DFT finished it. No distortion of lower symmetry was looked for, except any that an order of spins or orbitals brings, so the crystal may be unstable against one.", "The hull is built from a list of measured and predicted phases of these elements, in the same method. Most of those were relaxed by a learned potential and then loosely by DFT, which in a few left the potential's cell as it was.", "The states at the Fermi level are averaged over about 0.1 eV.", "A label such as Ga1 counts that element's sites, in the structure's order.", "A real form can lie above another if it is made at high pressure or temperature. DFT can also misrank two forms, as r²SCAN puts rutile above anatase, and hcp Co above bcc."], "values": {"formation_energy_eV_per_atom": 0.083, "energy_above_hull_meV_per_atom": 83, "cohesive_energy_eV_per_atom": 2.76, "band_gap_eV": 0.0, "states_at_fermi_level_per_eV_per_atom": 0.29, "unenhanced_sommerfeld_coefficient_mJ_per_K2_per_mol_of_atoms": 0.69, "density_g_per_cm3": 6.34, "volume_Å3_per_atom": 18.25, "magnetic_order": "none", "dimensions_of_bonding": 3, "is_polar": false, "nearest_neighbours_Å": {"Ga–Ga": 2.56}, "neighbours": {"Ga1": "9 Ga at 2.59 to 3.29 Å", "Ga2": "9 Ga (2 at 2.61, 3 at 2.74 and 4 at 2.89 Å)", "Ga3": "10 Ga at 2.56 to 3.16 Å", "Ga4": "10 Ga at 2.58 to 3.29 Å", "Ga5": "9 Ga at 2.62 to 3.01 Å", "Ga6": "10 Ga at 2.58 to 3.16 Å"}}, "measured": ["Measured at 220 K: a = 10.593 Å, b = 13.523 Å and c = 5.203 Å (Bosio et al., Acta Crystallographica B, 1972; COD 9011120). The relaxed volume is 2.1% smaller. In the measured cell, the relaxed fractional coordinates put every atom within 0.20 Å of its measured place.", "Measured on Ga (orthorhombic, Cmce): Sommerfeld coefficient 0.6 mJ/(K²·mol of atoms).", "Measured on Ga (Cmce): band gap 0 eV (a metal, no gap).", "Measured on Ga (phase not stated): band gap 0 eV (a metal, no gap).", "Measured on Ga (Cmce): cohesive energy 276 kJ/mol (heat of atomization).", "Measured on Ga (Cmce): cohesive energy 2.78 eV per atom.", "Measured on Ga (Cmce): cohesive energy 2.86 eV per atom (heat of atomization).", "Measured on Ga (α, Cmce): density 5.9 g/cm³.", "Measured on Ga (orthorhombic, Cmce): density 5.904 g/cm³.", "Measured on Ga (complex, Cmce): density 5.91 g/cm³ (298 K).", "Measured: volume 18.63 Å³/atom (220 K, diffraction)."], "structure": {"cell": {"a": 10.5, "b": 13.563, "c": 5.126}, "sites": [["Ga", "4c", 0, -0.0132, 0.25], ["Ga", "4c", 0, 0.7848, 0.25], ["Ga", "8f", 0, 0.3938, 0.0006], ["Ga", "8g", 0.1259, 0.2093, 0.25], ["Ga", "8g", 0.2261, 0.5522, 0.25], ["Ga", "8g", 0.2277, 0.8622, 0.25]], "relaxed_in": "r²SCAN", "before_relaxation": {"source": "a measured one from the Crystallography Open Database", "space_group": "Cmcm", "cell": {"a": 10.593, "b": 13.523, "c": 5.203}, "sites": [["Ga", "4c", 0, 0.0009, 0.25], ["Ga", "4c", 0, 0.7853, 0.25], ["Ga", "8f", 0, 0.3947, 0], ["Ga", "8g", 0.1256, 0.2062, 0.25], ["Ga", "8g", 0.2206, 0.5504, 0.25], ["Ga", "8g", 0.2282, 0.8612, 0.25]]}}, "notes_on_the_results": {"notes": ["The formation energy is relative to α-Ga.", "Another structure of this formula, a measured one (COD 9008085) in space group Cmce, lies 82 meV per atom below the crystal. That structure has a formation energy of 0.001 eV per atom and 19.2 Å³ per atom, and is listed with 4 atoms in its primitive cell. On its own mesh of k-points, that structure's gap is zero in r²SCAN.", "The relaxed crystal is itself among the listed phases, one from the Materials Project, and the Materials Project or the COD lists a sample in its space group.", "No moments survive from a start with parallel spins."]}, "run_times": {"relaxation_and_ground_state": ["r²SCAN single point (20 atoms, 32 k-points, spin-polarised): 25 s on 4 vCPUs (AMD EPYC).", "r²SCAN single point (20 atoms, 240 k-points): 14 s on 16 vCPUs (AMD EPYC).", "r²SCAN relaxation (20 atoms, 120 k-points, 5 steps): 13 s on 16 vCPUs (AMD EPYC).", "r²SCAN single point with band energies (20 atoms, 120 k-points, bands at 124 k-points): 23 s on 16 vCPUs (AMD EPYC).", "Together these used 15 vCPU-minutes."]}}